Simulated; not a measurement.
{"formula": "Mn4(C2O4)(PO4)2·2H2O", "space_group": "P2_1/c", "property": "electric field gradients and quadrupole couplings", "method": {"name": "r²SCAN+U+rVV10 (U = 1.7 eV on Mn)", "program": "dft", "known_error": "In our tests on 74 crystals, none a known magnet or with a U, 83 quadrupole couplings lay typically 10% from the measured ones, but small ones can be far off, and in four salts with nearly degenerate d orbitals Fe's Mössbauer splittings were mostly 1.6 to 3 times too large."}, "notes": ["The gradients are for atoms at rest. Vzz is the tensor's principal value of largest size. A coupling is the size of eQVzz/h, for the isotope's tabulated quadrupole moment Q (Stone, IAEA, INDC(NDS)-0833, 2021). A site's number counts its element's sites in the structure's order.", "The gradients are those of the magnetic state, whose order, uneven filling of the orbitals or slight distortion can give a site a gradient or an asymmetry that the structure's symmetry forbids. Where it makes a site's atoms differ, the largest is given. An NQR line leaves out the hyperfine field of that order, which would split it.", "Our tests had no ²H. Where water or a CH₃, NH₃ or NH₄ group turns, a measured coupling is an average, and can be far smaller.", "The remaining notes are on the crystal's structure and ground state.", "In our tests on oxides of divalent Mn or Ni, the gap in r²SCAN with a U was mostly too narrow, by up to 1.8 eV.", "r²SCAN+U+rVV10 can choose the wrong magnetic order, or give one to a crystal that really has none."], "values": {"sites": {"Mn1": {"Vzz_1e21_V_per_m2": -3.59, "asymmetry": 0.46, "Vzz_axis": "towards a neighbouring O", "isotope": "55Mn", "quadrupole_coupling_size_MHz": 28.7, "highest_NQR_line_MHz": 8.28}, "Mn2": {"Vzz_1e21_V_per_m2": 4.79, "asymmetry": 0.56, "Vzz_axis": "at 80° to its shortest bond (to O)", "isotope": "55Mn", "quadrupole_coupling_size_MHz": 38.2, "highest_NQR_line_MHz": 10.9}, "H1": {"Vzz_1e21_V_per_m2": 3.13, "asymmetry": 0.14, "isotope": "2H", "quadrupole_coupling_size_MHz": 0.216, "highest_NQR_line_MHz": 0.17}, "H2": {"Vzz_1e21_V_per_m2": 3.4, "asymmetry": 0.11, "isotope": "2H", "quadrupole_coupling_size_MHz": 0.235, "highest_NQR_line_MHz": 0.183}, "C": {"Vzz_1e21_V_per_m2": 3.61, "asymmetry": 0.32}, "P": {"Vzz_1e21_V_per_m2": -1.44, "asymmetry": 0.52}, "O1": {"Vzz_1e21_V_per_m2": 8.67, "asymmetry": 0.47, "isotope": "17O", "quadrupole_coupling_size_MHz": 5.37, "highest_NQR_line_MHz": 1.55}, "O2": {"Vzz_1e21_V_per_m2": 8.83, "asymmetry": 0.36, "isotope": "17O", "quadrupole_coupling_size_MHz": 5.46, "highest_NQR_line_MHz": 1.6}, "O3": {"Vzz_1e21_V_per_m2": 8.63, "asymmetry": 0.57, "isotope": "17O", "quadrupole_coupling_size_MHz": 5.34, "highest_NQR_line_MHz": 1.52}, "O4": {"Vzz_1e21_V_per_m2": 8.72, "asymmetry": 0.41, "isotope": "17O", "quadrupole_coupling_size_MHz": 5.4, "highest_NQR_line_MHz": 1.57}, "O5": {"Vzz_1e21_V_per_m2": -12.9, "asymmetry": 0.73, "isotope": "17O", "quadrupole_coupling_size_MHz": 7.96, "highest_NQR_line_MHz": 2.2}, "O6": {"Vzz_1e21_V_per_m2": -11.8, "asymmetry": 0.67, "isotope": "17O", "quadrupole_coupling_size_MHz": 7.27, "highest_NQR_line_MHz": 2.03}, "O7": {"Vzz_1e21_V_per_m2": -11.1, "asymmetry": 0.66, "isotope": "17O", "quadrupole_coupling_size_MHz": 6.88, "highest_NQR_line_MHz": 1.93}}}, "structure": {"cell": {"a": 10.167, "b": 6.496, "c": 10.046, "beta": 116.4}, "sites": [["Mn", "4e", 0.115, 0.1471, 0.4728], ["Mn", "4e", 0.2353, 0.5212, 0.7317], ["H", "4e", 0.2595, 0.0272, 0.7708], ["H", "4e", 0.3756, 0.1182, 0.7234], ["C", "4e", 0.4587, 0.046, 0.5418], ["P", "4e", 0.1042, 0.6513, 0.3947], ["O", "4e", 0.0434, 0.097, 0.2385], ["O", "4e", 0.0799, 0.6736, 0.9863], ["O", "4e", 0.1598, 0.0349, 0.0025], ["O", "4e", 0.2163, 0.7038, 0.3373], ["O", "4e", 0.2776, 0.1424, 0.7168], ["O", "4e", 0.3278, 0.0949, 0.4629], ["O", "4e", 0.4725, 0.5648, 0.8195]], "relaxed_in": "r²SCAN+U+rVV10 (U = 1.7 eV on Mn)", "starting_structure": "a measured one from the Crystallography Open Database"}, "ground_state": {"method": "r²SCAN+U+rVV10", "program": "dft", "energy_above_hull_meV_per_atom": 39, "magnetic_order": "antiferromagnetic"}, "notes_on_the_results": {"notes": ["By Löwdin's projections, Mn1's d orbitals hold 5.20 electrons, and dxy + dx²−y² − (dxz + dyz)/2 − dz² is −0.02, with z along the axis of Vzz; Mn2's d orbitals hold 5.20 electrons, and dxy + dx²−y² − (dxz + dyz)/2 − dz² is +0.03, with z along the axis of Vzz. These counts move charge from anions to cations, so they compare only between sites with like neighbours, and to about 0.03 electron. A positive imbalance makes Vzz more positive, but uneven p orbitals, which aren't counted, often outweigh it.", "The remaining notes are on the crystal's structure and ground state.", "The crystal's relaxation began in space group P-1 with 52 atoms in the primitive cell, and ended within 0.03 Å of the higher symmetry of space group P2_1/c."]}, "run_times": {"this_property": ["r²SCAN+U+rVV10 single point with electric field gradients (52 atoms, 72 k-points, spin-polarised): 5.1 min on 16 vCPUs (AMD EPYC).", "r²SCAN+U+rVV10 single point (52 atoms, 72 k-points, spin-polarised): 5.1 min on 16 vCPUs (AMD EPYC).", "Together these used 2.7 vCPU-hours."]}}